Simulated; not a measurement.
{"formula": "SrMg2Ga", "space_group": "Cmcm", "property": "optical response and colour of a metal", "method": {"name": "r²SCAN", "program": "dft", "known_error": "In our tests on 21 metals, its reflectance near 633 nm missed the measured one by 4 percentage points in the median, but by 19 to 28 in copper, TiN and AuAl₂, and in an earlier test by 38 in VN."}, "notes": ["The spectrum is that of independent particles, without local fields or spin–orbit coupling. The free electrons' damping isn't calculated, but taken as 0.1 eV. The transitions between bands are smeared by 0.1 eV, and their lifetimes, which would smooth peaks and dips, are left out.", "A reflectance is a flat surface's at normal incidence, and the colour is that of its mirror reflection in daylight. They and ε are means over polarisations. The film is free-standing and has that mean ε, and the sunlight is AM1.5G. The sphere is far smaller than the wavelength, and a value for a range is a mean over photon energy.", "The lowest plasmon is taken as the first energy at which ε₁ rises through zero with an ε₂ under 2, or under 5 if that zero is sharp. The strongest peak of energy loss can lie far higher. Over 8 eV ε₁ often grazes zero, so the plasmon can be many eV wide, and another zero could have counted. Its energy hasn't been tested against measurement."], "structure": {"cell": {"a": 4.582, "b": 11.635, "c": 7.94}, "sites": [["Sr", "4c", 0, 0.0618, 0.25], ["Mg", "8f", 0, 0.346, 0.0586], ["Ga", "4c", 0, 0.7787, 0.25]], "relaxed_in": "r²SCAN", "starting_structure": "a calculated one from the Alexandria database"}, "values": {"unscreened_plasma_energy_of_free_electrons_eV": 3.64, "least_unscreened_plasma_energy_over_polarisations_eV": 3.3, "polarisation_of_plasmon_and_onset": "along a", "lowest_plasmon_eV": 10.86, "interband_onset_eV": null, "reflectance_percent": {"450 nm": 69, "550 nm": 67, "633 nm": 64, "650 nm": 63}, "permittivity_at_633_nm": {"ε1": -7.1, "ε2": 32}, "interband_ε2": {"0.5 eV": 28, "0.75 eV": 17, "1 eV": 16, "1.25 eV": 28, "1.5 eV": 32, "2 eV": 31, "3 eV": 7.2, "5 eV": 2.7}, "plasmonic_quality_−ε1/ε2_at_633_nm": 0.23, "colour_CIELAB": {"L*": 85, "a*": 0, "b*": -1, "C*": 1}, "sunlight_absorbed_by_an_opaque_piece_percent": 38, "daylight_through_a_10_nm_film_percent": 18, "width_of_hyperbolic_range_eV": 0.0, "absorption_of_a_small_sphere_in_water_um2_per_um3": {"400 to 700 nm": 15, "700 to 1350 nm": 4.1}, "mean_interband_ε2_from_800_to_2500_nm": 23}, "ground_state": {"method": "r²SCAN", "program": "dft", "energy_above_hull_meV_per_atom": 6, "magnetic_order": "none"}, "notes_on_the_results": {"notes": ["The free electrons' plasma energy is 3.64 eV (3.9 along a, 3.7 along b and 3.3 along c). The plasmon is given for light polarised along a, where the crystal conducts best. That polarisation's ε₁ first rises through zero at 0.88 eV, but with an ε₂ of 13 that is too damped to count as a plasmon. The lowest zero that is sharp, or has little loss, is the plasmon at 10.86 eV.", "Up to 8 eV, the mean ε₂ of the transitions between bands has a local peak of 37 at 1.6 eV. For light polarised along a, the ε₂ of the transitions between bands is already over 1 at 0.3 eV, the lowest energy that is looked at, so no onset is given. A clear window, in which it stays under 1 just above the plasmon, is looked for only where the plasmon lies under 5 eV.", "At 633 nm, by axis, ε is −8.8 + 32i along a, −4.7 + 18i along b and −7.9 + 45i along c. Depending on the polarisation, it reflects 66% along a, 58% along b and 69% along c, a contrast of 11 points.", "The absorption of a small sphere of it in water has no strong, clear peak between 0.5 and 5 eV, but rises to 204 μm² per μm³ by 5 eV. The sphere's plasmon needs ε₁ near −3.5 and a small ε₂.", "From 1.36 eV to 1.72 eV, ε₁ is negative for one polarisation and positive for another, and that is the widest of several such stretches. But to count as hyperbolic it has to be larger in size than ε₂ in both, and no such range is 0.05 eV wide. Within that stretch it comes nearest at 1.64 eV, where ε is 7.3 + 39i along a, −3.9 + 23i along b and 7.9 + 49i along c."]}, "run_times": {"this_property": ["r²SCAN single point with independent-particle optics (8 atoms, 288 k-points, 144-point k-mesh for the optics, 113 bands, k·p interpolation between the k-points): 92 s on 4 vCPUs (AMD EPYC)."]}}